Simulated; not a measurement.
{"formula": "RbPb2F5", "space_group": "Immm", "property": "spin–orbit splittings at the band edges", "method": {"name": "r²SCAN with spin–orbit coupling", "program": "dft", "known_error": "In our tests on 11 semiconductors with no atom heavier than tellurium, r²SCAN's split-off energies were typically 5% under the measured ones (in Carrier and Wei, arXiv:cond-mat/0403409), while its gaps are usually too narrow, and its spin splittings have had only one test against measurement (Sakano et al., arXiv:1205.3005)."}, "notes": ["The bands, and so the gap, were made self-consistent with spin–orbit coupling, with no atom moved.", "The crystal has an inversion, which with time reversal keeps every level twofold, so no band's spins are split.", "Coordinates of k are in the reciprocal axes of the conventional cell.", "The remaining notes are on the crystal's structure and ground state.", "Without spin–orbit coupling, the gap in r²SCAN of a halide of Tl or Pb is typically about 10% too narrow.", "With spin–orbit coupling a gap in r²SCAN is usually too narrow, so it needn't be nearer the real one than the gap without."], "values": {"r²SCAN_gap_without_the_coupling_eV": 4.37, "r²SCAN_gap_with_the_coupling_eV": 4.07, "valence_top_at": "near k = (0.35, 0.01, 0.06)", "conduction_bottom_at": "near k = (0, 0.28, 1)", "valence_spin_splitting_meV": 0, "valence_spin_splitting_coefficient_α_eV_Å": 0, "conduction_spin_splitting_meV": 0, "conduction_spin_splitting_coefficient_α_eV_Å": 0}, "structure": {"cell": {"a": 3.695, "b": 6.33, "c": 12.771}, "sites": [["Rb", "2a", 0, 0, 0], ["Pb", "4j", 0.5, 0, 0.3207], ["F", "2d", 0.5, 0, 0.5], ["F", "8l", 0, 0.2579, 0.3514]], "relaxed_in": "r²SCAN", "starting_structure": "a calculated one from the Alexandria database"}, "ground_state": {"method": "r²SCAN", "program": "dft", "energy_above_hull_meV_per_atom": 45, "magnetic_order": "none"}, "notes_on_the_results": {"notes": ["Without the coupling, neither edge is a threefold level that lies clear of the other bands, so no split-off energy is given."]}, "run_times": {"this_property": ["r²SCAN+SOC single point with band energies (8 atoms, 60 k-points, with a search for the band edges over many further k-points): 12 s on 16 vCPUs (Intel Xeon)."]}}